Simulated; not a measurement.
{"formula": "Rb2GeTeSe2", "space_group": "C2/m", "property": "relaxed structure and formation energy", "method": {"name": "r²SCAN+rVV10", "program": "dft"}, "notes": ["A learned potential took the relaxation's first steps, and DFT finished it. No distortion of lower symmetry was looked for, except any that an order of spins or orbitals brings, so the crystal may be unstable against one.", "The values with spin–orbit coupling rest on a further run, with no atom moved. All the others leave it out.", "The hull is built from a list of measured and predicted phases of these elements, in the same method. Most of those were relaxed by a learned potential and then loosely by DFT, which in a few left the potential's cell as it was.", "A label such as Rb1 counts that element's sites, in the structure's order.", "Our list of phases has no other structure of this formula, so none was compared.", "The gap in r²SCAN+rVV10 is typically 20 to 30% too narrow, by our tests."], "values": {"formation_energy_eV_per_atom": -0.936, "energy_above_hull_meV_per_atom": 5, "cohesive_energy_eV_per_atom": 3.21, "band_gap_eV": 1.36, "gap_is_direct": false, "least_direct_gap_eV": 1.55, "density_g_per_cm3": 4.11, "volume_Å3_per_atom": 35.65, "magnetic_order": "none", "formation_energy_with_spin_orbit_eV_per_atom": -0.935, "band_gap_with_spin_orbit_eV": 1.32, "least_direct_gap_with_spin_orbit_eV": 1.43, "dimensions_of_bonding": 3, "is_polar": false, "nearest_neighbours_Å": {"Ge–Se": 2.3, "Ge–Te": 2.53, "Rb–Se": 3.35}, "neighbours": {"Rb1": "4 Se (1 at 3.35, 1 at 3.47 and 2 at 3.72 Å) and 3 Te (2 at 3.65 and 1 at 3.69 Å) [distorted RbSe₄Te₃ pentagonal bipyramid]", "Rb2": "5 Se (1 at 3.43, 2 at 3.68 and 2 at 3.78 Å) and 2 Te at 3.67 and 3.72 Å [2 more Se at 4.53 Å]", "Ge": "3 Se (1 at 2.30 and 2 at 2.45 Å) and 1 Te at 2.53 Å [GeSe₃Te tetrahedron, angles 95 to 119°]", "Te": "1 Ge at 2.53 Å and 5 Rb at 3.65 to 3.72 Å", "Se1": "2 Ge at 2.45 Å (85° apart) and 4 Rb (2 at 3.72 and 2 at 3.78 Å)", "Se2": "1 Ge at 2.30 Å and 5 Rb at 3.35 to 3.68 Å"}, "shortest_distances_of_other_pairs_Å": {"Ge–Ge": 3.31}, "lowest_mixture_of_other_formulas": [{"formula": "Rb2GeSe3", "space_group": "C2/m", "share_of_atoms": 0.667, "formation_energy_eV_per_atom": -1.026, "structure_is_from": "the Materials Project"}, {"formula": "Rb3GeTe3", "space_group": "C2/c", "share_of_atoms": 0.156, "formation_energy_eV_per_atom": -0.963, "structure_is_by_analogy": true}, {"formula": "Rb2GeTe4", "space_group": "P2_1/c", "share_of_atoms": 0.156, "formation_energy_eV_per_atom": -0.678, "structure_is_by_analogy": true}, {"formula": "GeTe", "space_group": "R-3m", "share_of_atoms": 0.022, "formation_energy_eV_per_atom": -0.069, "structure_is_from": "Alexandria"}], "energy_above_that_mixture_meV_per_atom": 5}, "structure": {"cell": {"a": 13.995, "b": 7.244, "c": 10.255, "beta": 124.62}, "sites": [["Rb", "4i", 0.08, 0, 0.3658], ["Rb", "4i", 0.2823, 0, 0.1549], ["Ge", "4i", 0.3823, 0, 0.8158], ["Te", "4i", 0.3995, 0, 0.5836], ["Se", "4g", 0, 0.2515, 0], ["Se", "4i", 0.2013, 0, 0.7697]], "relaxed_in": "r²SCAN+rVV10", "before_relaxation": {"source": "a calculated one from the Open Quantum Materials Database", "space_group": "C2/m", "cell": {"a": 14.535, "b": 7.387, "c": 10.588, "beta": 125.29}, "sites": [["Rb", "4i", 0.0812, 0, 0.3755], ["Rb", "4i", 0.2939, 0, 0.1638], ["Ge", "4i", 0.3816, 0, 0.8214], ["Te", "4i", 0.3924, 0, 0.5882], ["Se", "4g", 0, 0.253, 0], ["Se", "4i", 0.2048, 0, 0.7781]]}}, "notes_on_the_results": {"notes": ["Through its 1 Te and 3 Se, Ge shares an edge with 1 Ge. That count leaves out Rb.", "The formation energy is relative to bcc Rb, diamond Ge, trigonal Te and trigonal Se.", "No moments survive from a start with parallel spins.", "The band gap is indirect, from the zone-boundary point k = (1, 0, 0) to the zone-boundary point k = (1, 0, −0.5). The least direct gap lies at a point near k = (1, 0, −0.39). Here k is in the reciprocal axes of the conventional cell."], "on_the_method": {"known_error": "On compounds with a large volume per atom in our tests, it missed measured formation enthalpies by 0.06 eV per atom and volumes by 1.7% on average. Its competing phases and elements may have used any of our builds. Put on one zero, their energies agreed within 0.13 meV per atom in nine of ten, but about one magnetic run in fifty ended in another state."}}, "run_times": {"relaxation_and_ground_state": ["The learned potential PET-MAD, first guess at the structure, which DFT may not use (12 atoms): 13 s on 4 vCPUs (AMD EPYC).", "r²SCAN+rVV10 single point, 2 runs (12 atoms): 17 s (18 k-points) and 31 s (24 k-points, spin-polarised) on 4 vCPUs (Intel Xeon).", "r²SCAN+rVV10 relaxation, 2 runs (12 atoms): 14 s (100 k-points, 2 steps) and 16 s (24 k-points, 8 steps) on 16 vCPUs (Intel Xeon).", "r²SCAN+rVV10 single point with band energies, 3 runs (12 atoms, 30 k-points): from 12 s (bands at 33 k-points) to 17 s (bands at 22 k-points) on 16 vCPUs (Intel Xeon), summing to 46 s.", "r²SCAN+rVV10+SOC single point with band energies (12 atoms, 18 k-points, bands at 11 k-points): 25 s on 16 vCPUs (Intel Xeon).", "Together these used 31 vCPU-minutes."]}}